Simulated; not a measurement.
{"formula": "Cu2CdGeS4", "space_group": "Pmn2_1", "property": "point defect", "of": {"defect": "N on S's site", "site": ["S", "2a", 0, 0.7047, 0.3523]}, "method": {"name": "r²SCAN supercell at one k-point, searched from several starting structures in PBEsol, corrected for its size, and set against HSE06's band edges", "program": "VASP 6.6.1, with our DFT code for the band edges and the permittivity, and pydefect 0.10.1 for the correction", "known_error": "Twenty-four acceptors' levels were 0.26 eV from measured ones on average, and mostly too deep, and localised holes were up to 0.8 eV too deep; formation energies were 0.5 eV off for Schottky and Frenkel pairs, nearly all in halides, and a like calculation of neutral oxygen vacancies was 0.8 eV off."}, "notes": ["N₂ is taken as no richer than at 1000 K and 1 bar, and all else is at 0 K.", "Only the nearest neighbours are listed, so longer bonds may be left out.", "The remaining notes are on the crystal's structure and ground state.", "r²SCAN puts Cu's and Ag's filled d levels too high, so such a compound's gap is typically 0.6 to 1.1 eV too narrow, and can close."], "structure": {"cell": {"a": 7.698, "b": 6.536, "c": 6.293}, "sites": [["Cu", "4b", 0.2494, 0.172, 0], ["Cd", "2a", 0, 0.3423, 0.498], ["Ge", "2a", 0, 0.6776, 0.9958], ["S", "2a", 0, 0.3451, 0.9027], ["S", "2a", 0, 0.7047, 0.3523], ["S", "4b", 0.2304, 0.8449, 0.863]], "relaxed_in": "r²SCAN", "starting_structure": "a measured one from the Crystallography Open Database"}, "values": {"host_band_gap_eV": 1.67, "stable_charges": [0, -1], "further_charges_may_be_stable": true, "transition_levels": [{"charges": "0/-1", "above_valence_band_eV": 0.49, "below_conduction_band_eV": 1.18, "kind": "hole localised at the defect"}], "formation_energy_with_fermi_level_at_valence_band_top_eV": {"0": 2.77, "-1": 3.26}, "formation_energy_with_fermi_level_in_mid_gap_eV": 2.43, "growth_for_these_energies": {"favours_the_defect": "most", "chemical_potentials_from_elements_at_0_K_eV": {"N": -1.03, "S": -0.77}, "in_equilibrium_with": ["elemental Ge", "N₂ gas at 1000 K and 1 bar", "solid CdS from the Materials Project", "solid Cu₅Ge₂S₇ (structure by analogy)"]}, "unpaired_electrons": {"0": 1, "-1": 0}, "capture_of_a_carrier": {"charge_before": 0, "captures": "electron", "zero_phonon_line_eV": 1.18, "relaxation_energy_eV": 0.15, "mean_phonon_energy_meV": 33, "huang_rhys_factor": 4.4, "classical_barrier_to_nonradiative_capture_eV": 1.85, "emission_peak_if_radiative_eV": 1.04, "emission_width_at_300_K_eV": 0.22}}, "ground_state": {"method": "r²SCAN", "program": "our DFT code", "energy_above_hull_meV_per_atom": 0, "magnetic_order": "none"}, "notes_on_the_results": {"notes": ["Charges from +1 to −1 were calculated, in a supercell of 64 atoms whose images lie 11.9 Å apart. There, at one mean-value k-point, away from Γ, VASP relaxed eight defect structures with PBEsol, and then, with r²SCAN, the best at each charge that the defect held. A relaxation stops, often at its first step in the second functional, once it is predicted to gain under 4 meV more in the first or 8 meV in the second, and that gain is counted. One that runs out of steps may have up to 50 meV left. The size correction (after Kumagai and Oba) uses a static permittivity of 9.8 to 10.7 by axis. Of three sites it is on the one that is lowest at a charge of −1, by 0.01 and 0.03 eV in PBEsol. Its other charges were started only there, and on another site its levels may differ.", "Aligned by the mean electrostatic potential, HSE06's valence-band top lies 0.69 eV below r²SCAN's, and its conduction-band bottom 0.16 eV above r²SCAN's, whose gap is 0.83 eV with the supercell's settings. Unless it is said below, a deep level stays put while those edges move, so its depth changes by that edge's shift.", "At the level (0/−1) the hole is localised on a pair of Cu that were 3.20 Å apart. Its energy is taken from the orbital that it empties, in the distorted cell with that orbital filled, since r²SCAN would spread it out, and moves with the valence-band top from r²SCAN to HSE06. It isn't known whether the defect can turn positive, since no starting structure put a second hole into the first one's distortion.", "At a charge of −1, it has 1 Ge at 1.82 Å, 2 Cu at 1.98 Å and 1 Cd at 2.20 Å, where S had 1 Ge at 2.25 Å, 2 Cu at 2.29 Å and 1 Cd at 2.54 Å. At a charge of 0 the defect has the localised hole. It is shared by two Cu, which close from 3.20 to 2.98 Å and hold 32% of its orbital each.", "At a charge of 0 the defect can capture an electron from the conduction-band bottom, which frees 1.18 eV. The atoms then move, by 2.4 amu^½ Å in mass-weighted distance, and give 0.15 eV to phonons, so the emission peaks at 1.04 eV. Of that relaxation, 0.05 eV is the correction for the cell's size, mostly for the ions' polarisation beyond it. The motion and its forces are only those within the cell. By the forces that set off that motion, the phonons' mean energy is 33 meV, and so the Huang–Rhys factor is 4.4. That makes the band 0.16 eV wide at half its height in the cold, and 0.22 eV at 300 K. The two states' parabolas cross 1.8 eV up, which is the classical barrier to capture without light. Any error in HSE06's gap passes into these energies. Stiff modes rule the phonons' mean energy, so the Huang–Rhys factor is a lower bound. In our tests in GaN, this method's emission peaks were 0.15 to 0.9 eV too low."]}, "run_times": {"this_property": ["Our DFT code, r²SCAN single point (16 atoms, 36 k-points): 9 s on 4 vCPUs (AMD EPYC).", "Our DFT code, HSE06 single point (16 atoms, 54 k-points): 75 s on 16 vCPUs (AMD EPYC).", "Our DFT code, r²SCAN single point with band energies (16 atoms, 64 k-points, bands at 4 k-points): 14 s on 4 vCPUs (AMD EPYC).", "Our DFT code, r²SCAN DFPT Γ-point phonons, permittivity and Born charges with their ground state (16 atoms, 72 k-points, 504-point k-mesh for the density and further k-points of its own for the field's response): 3.0 min on 16 vCPUs (AMD EPYC).", "pydefect, finite-size charge corrections, 11 runs: 1 to 3 s each on 4 vCPUs, summing to 22 s.", "Its runs, timed or not, include those on the perfect crystal, and any on an element, but not those behind its hull of competing phases."]}}